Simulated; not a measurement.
{"formula": "VFe2Ir5", "space_group": "Fmm2", "property": "plasma frequency and Fermi velocity", "method": {"name": "r²SCAN", "program": "The DFT code and BoltzTraP2 26.3.1", "known_error": "In our tests on 28 metals, its plasma frequencies missed the measured ones by 13% in the median and were mostly too high, most of all in the magnets Fe and FeSn, at 1.7 and 2.6 times the measured."}, "notes": ["BoltzTraP2 interpolated the bands from 2904 irreducible k-points. The sums over the Fermi surface are at 300 K, without spin–orbit coupling. The plasma frequency is Drude's, unscreened. All electrons are taken to have one mean free path λ, which isn't calculated. Correlations that make electrons heavier are left out.", "These are the figures of the magnetic order that is given, and can change much with that order.", "The remaining notes are on the crystal's structure and ground state.", "r²SCAN puts the magnetic metals Cr, Fe and Co too low in energy beside many of their compounds, so one that has been made can seem unstable, most of all where that element is among its competing phases.", "r²SCAN can give a metal moments that are too large, or that the real one lacks, and can choose the wrong order."], "structure": {"cell": {"a": 5.444, "b": 8.584, "c": 9.286}, "sites": [["V", "4a", 0, 0, 0], ["Fe", "8c", 0, 0.2471, 0.3278], ["Ir", "4a", 0, 0, 0.4992], ["Ir", "8b", 0.25, 0.25, 0.0783], ["Ir", "8d", 0.249, 0, 0.757]], "relaxed_in": "r²SCAN", "starting_structure": "a calculated one from the Alexandria database"}, "values": {"plasma_frequency_eV": 2.54, "rms_fermi_velocity_1e5_m_per_s": 2.21, "resistivity_times_mean_free_path_1e-16_ohm_m2": 19.3, "lowest_plasma_frequency_eV": 2.2, "highest_plasma_frequency_eV": 2.88, "resistivity_times_mean_free_path_along_best_axis_1e-16_ohm_m2": 15.9, "resistivity_times_mean_free_path_along_worst_axis_1e-16_ohm_m2": 22.4}, "ground_state": {"method": "r²SCAN", "program": "dft", "energy_above_hull_meV_per_atom": 107, "magnetic_order": "antiferromagnetic"}, "notes_on_the_results": {"notes": ["The plasma frequency is 2.88 eV along a, 2.49 along b and 2.20 along c, with a root mean square of 2.54. On their own k-mesh, these sums have 0.69 states per eV and atom at the Fermi level.", "The resistivity times λ is 15.9 × 10⁻¹⁶ Ω m² along a, 20.7 along b and 22.4 along c, with a harmonic mean of 19.3."]}, "run_times": {"this_property": ["r²SCAN single point with band energies, 19 runs (16 atoms, 448 k-points, spin-polarised): from 60 s (bands at 172 k-points) to 4.3 min (bands at 213 k-points) on 16 vCPUs, summing to 50 min.", "BoltzTraP2, band interpolation and Boltzmann transport, 5 runs (16 atoms, 22 bands): from 5 s (64 irreducible k-points) to 55 s (2,904 irreducible k-points) on 4 vCPUs (Intel Xeon), summing to 84 s.", "Together these used 13 vCPU-hours."]}}